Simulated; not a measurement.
{"formula": "C4H12F3FeN2O4S", "space_group": "P-1", "property": "band gap", "method": {"name": "HSE06, without phonons or spin–orbit coupling", "program": "dft", "known_error": "In our tests on 44 magnetic insulators of 3d metals, HSE06 missed the measured gap, mostly an edge of absorption, by 0.7 eV on average, and was usually too wide."}, "notes": ["Excitations within a partly filled d shell can absorb light far below this gap.", "Coordinates of k are in the reciprocal axes of the conventional cell.", "The remaining notes are on the crystal's structure and ground state.", "r²SCAN+rVV10 can choose the wrong magnetic order, or give one to a crystal that really has none."], "values": {"band_gap_eV": 3.99, "gap_type": "direct", "valence_top_at": "zone-boundary point k = (0.5, 0.5, 0.5)", "conduction_bottom_at": "zone-boundary point k = (0.5, 0.5, 0.5)", "least_direct_gap_eV": 3.99}, "structure": {"cell": {"a": 7.308, "b": 8.35, "c": 8.479, "alpha": 70.79, "beta": 73.2, "gamma": 69.27}, "sites": [["N", "2i", 0.0776, 0.1496, 0.4329], ["N", "2i", 0.3009, 0.5149, 0.9928], ["H", "2i", 0.0882, 0.1761, 0.3033], ["H", "2i", 0.137, 0.8452, 0.3425], ["H", "2i", 0.1319, 0.2374, 0.4556], ["H", "2i", 0.1581, 0.5939, 0.9824], ["H", "2i", 0.2217, 0.6977, 0.5288], ["H", "2i", 0.2103, 0.9527, 0.6265], ["H", "2i", 0.2484, 0.4578, 0.2593], ["H", "2i", 0.3074, 0.3871, 1.0011], ["H", "2i", 0.3178, 0.6542, 0.1499], ["H", "2i", 0.3589, 0.9606, 0.4167], ["H", "2i", 0.402, 0.5732, 0.7281], ["H", "2i", 0.4102, 0.7243, 0.8311], ["Fe", "1a", 0, 0, 0], ["Fe", "1d", 0.5, 0, 0], ["C", "2i", 0.1339, 0.8309, 0.4754], ["C", "2i", 0.2103, 0.968, 0.4942], ["C", "2i", 0.3476, 0.5168, 0.1518], ["C", "2i", 0.4386, 0.5854, 0.8382], ["O", "2i", 0.0916, 0.1658, 0.7845], ["O", "2i", 0.1095, 0.4509, 0.7845], ["O", "2i", 0.2747, 0.3258, 0.5397], ["O", "2i", 0.4054, 0.1983, 0.7985], ["S", "2i", 0.2187, 0.2907, 0.7256], ["F", "2i", 0.0461, 0.8323, 0.876], ["F", "2i", 0.2726, 0.9109, 0.0417], ["F", "2i", 0.3543, 0.1572, 0.14]], "relaxed_in": "r²SCAN+rVV10", "starting_structure": "a measured one from the Crystallography Open Database"}, "ground_state": {"method": "r²SCAN+rVV10", "program": "dft", "energy_above_hull_meV_per_atom": 128, "band_gap_eV": 2.05, "magnetic_order": "ferrimagnetic"}, "notes_on_the_results": {"notes": ["Both edges belong to the spin of the positive moments.", "The valence bands are as high at a point near k = (0.5, 0.33, 0.21), to within 0.01 eV.", "The conduction bands are as low at the zone-boundary point k = (0.5, 0.5, 0), to within 0.01 eV.", "The remaining notes are on the crystal's structure and ground state.", "Its opposed Fe moments are equal, as in an antiferromagnet, and it counts as ferrimagnetic only because no symmetry relates their sites."]}, "run_times": {"this_property": ["HSE06 single point with band energies (54 atoms, 3×3×3 k-mesh, bands at 9 k-points, spin-polarised): 1.8 min on 32 vCPUs (AMD EPYC)."]}}